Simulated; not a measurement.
{"formula": "Ba2PdPuO6", "space_group": "R-3", "property": "magnetic ordering temperature, exchange couplings and magnons", "method": {"name": "r²SCAN+U (U = 1 eV on Pu) fit to collinear orders' energies, with a classical Monte Carlo", "program": "The DFT code and UppASD 6.0.2", "known_error": "Our tests had too few crystals with such spins to give its error."}, "notes": ["These values belong to the calculated collinear order, which may well not be the real one, and another order would have others.", "The couplings are from the energies of collinear orders, with the relaxed crystal held. 12 runs were made, in cells of up to 40 atoms. The k-meshes have 36 to 75 points.", "The Curie–Weiss temperature is much rougher than an ordering temperature, and can have the wrong sign where couplings compete.", "With the same couplings, quantum spins S would have mean-field and Curie–Weiss temperatures (S + 1)/S times as large as these classical ones.", "With a U the couplings and magnons may still be too strong. Classical spins order too low, which can hide that in the temperature.", "The remaining notes are on the crystal's structure and ground state.", "An order of f orbitals can distort a crystal far more here than it really does.", "With spin–orbit coupling a gap in r²SCAN+U is usually too narrow, so it needn't be nearer the real one than the gap without.", "r²SCAN+U can choose the wrong magnetic order, or give one to a crystal that really has none."], "caution": "Some of these results are doubtful; see the notes after them.", "values": {"curie_temperature_K": null}, "structure": {"cell": {"a": 5.943, "c": 14.493}, "sites": [["Ba", "6c", 0, 0, 0.2494], ["Pd", "3a", 0, 0, 0], ["Pu", "3b", 0, 0, 0.5], ["O", "18f", 0.015, 0.4814, 0.7479]], "relaxed_in": "r²SCAN+U (U = 1 eV on Pu)", "starting_structure": "a calculated one from the Open Quantum Materials Database"}, "ground_state": {"method": "r²SCAN+U", "program": "dft", "energy_above_hull_meV_per_atom": 9, "magnetic_order": "ferromagnetic", "kind_of_order_is_decided_in_this_method": false}, "notes_on_the_results": {"notes": ["Because of the f moments of Pu, none of the figures below is given as a value.", "They are fitted to E = −Σ J e·e over pairs of unit vectors, so a positive J favours parallel spins. There are 3 couplings, out to 8.4 Å, which take in those of longer bonds. Of the couplings, 1 is too small to tell from none, and taken as none. The fit misses the energies by 0.29 meV per spin, where those energies span 8.7 meV per spin. So large a misfit could hide weak couplings that matter, so the results are rough. The spins are Pu 4.0 μB, by the orders' net moments. Spin–orbit coupling is left out, and the functional describes the f moments of Pu badly, so what follows may be far from the truth.", "The chief couplings in meV, each with the first atom's number of such neighbours: Pu–Pu +0.28 (6 at 5.93 Å), +1.14 (6 at 8.39 Å).", "All of one atom's couplings add up to: Pu +8.48 meV.", "In the model this order is stable against every small turn, so no spiral, canting or other order lies lower.", "In a classical Monte Carlo (UppASD) it orders at 27 K, against 33 K in mean field. The order's stiffness depends on distant couplings, which stand in for all longer ones, so the Monte Carlo's figure is rough. The Curie–Weiss temperature is +33 K for these classical spins.", "Magnons, by UppASD's linear spin-wave theory without anisotropy: their band is 8.5 meV wide, and the stiffness D of ħω = Dq² is 45 meV Å². That is an exchange stiffness A of 0.48 pJ/m. But the long waves depend too much on distant couplings for that to be given as a value.", "The remaining notes are on the crystal's structure and ground state.", "The crystal's relaxation began in space group Fm-3m with 10 atoms in the primitive cell, and didn't keep that symmetry.", "The ground state's moments on plutonium are the spins alone, without the orbital moments that spin–orbit coupling brings. The real moments on plutonium, and their order, may be quite different, or they may vanish.", "The magnetic order is undecided, since the lowest states are too close to rank with confidence.", "The gap depends on the order: in r²SCAN+U and on the same k-points, another state, with opposed spins and no net moment, has a gap that is 0.09 eV wider."]}, "run_times": {"this_property": ["r²SCAN+U single point, 12 runs (spin-polarised): from 48 s (20 atoms, 75 k-points) to 3.7 min (40 atoms, 40 k-points) on 16 vCPUs (Intel Xeon), summing to 22 min.", "UppASD, classical Heisenberg Monte Carlo temperature scan with the model's ground state and spin waves (1 spin and 6 couplings per cell, supercells of some thousands of spins): 14 s on 16 vCPUs (Intel Xeon).", "Together these used 5.8 vCPU-hours."]}}